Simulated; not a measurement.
{"formula": "CaMg4Ir", "space_group": "Pmma", "property": "plasma frequency and Fermi velocity", "method": {"name": "r²SCAN", "program": "The DFT code and BoltzTraP2 26.3.1", "known_error": "In our tests on 28 metals, its plasma frequencies missed the measured ones by 13% in the median and were mostly too high, most of all in the magnets Fe and FeSn, at 1.7 and 2.6 times the measured."}, "notes": ["BoltzTraP2 interpolated the bands from 882 irreducible k-points. The sums over the Fermi surface are at 300 K, without spin–orbit coupling. The plasma frequency is Drude's, unscreened. All electrons are taken to have one mean free path λ, which isn't calculated. Correlations that make electrons heavier are left out."], "structure": {"cell": {"a": 8.743, "b": 4.234, "c": 7.487}, "sites": [["Ca", "2e", 0.25, 0, 0.4099], ["Mg", "2a", 0, 0, 0], ["Mg", "2f", 0.25, 0.5, 0.038], ["Mg", "4j", 0.0743, 0.5, 0.6998], ["Ir", "2e", 0.25, 0, 0.8061]], "relaxed_in": "r²SCAN", "starting_structure": "a calculated one from the Alexandria database"}, "values": {"plasma_frequency_eV": 3.84, "rms_fermi_velocity_1e5_m_per_s": 5.03, "resistivity_times_mean_free_path_1e-16_ohm_m2": 18.7, "lowest_plasma_frequency_eV": 2.92, "highest_plasma_frequency_eV": 4.28, "resistivity_times_mean_free_path_along_best_axis_1e-16_ohm_m2": 15.5, "resistivity_times_mean_free_path_along_worst_axis_1e-16_ohm_m2": 31.6}, "ground_state": {"method": "r²SCAN", "program": "dft", "energy_above_hull_meV_per_atom": 20, "magnetic_order": "none"}, "notes_on_the_results": {"notes": ["The plasma frequency is 4.28 eV along a, 4.15 along b and 2.92 along c, with a root mean square of 3.84. On their own k-mesh, these sums have 0.51 states per eV and atom at the Fermi level.", "The resistivity times λ is 15.5 × 10⁻¹⁶ Ω m² along a, 15.5 along b and 31.6 along c, with a harmonic mean of 18.7."]}, "run_times": {"this_property": ["r²SCAN single point with band energies, 7 runs (12 atoms, 168 k-points): from 11 s (bands at 60 k-points) to 25 s (bands at 882 k-points) on 16 vCPUs (AMD EPYC), summing to 2.0 min.", "BoltzTraP2, band interpolation and Boltzmann transport, 4 runs (12 atoms, 8 bands): from 6 s (60 irreducible k-points) to 11 s (882 irreducible k-points) on 4 vCPUs (AMD EPYC), summing to 32 s.", "Together these used 34 vCPU-minutes."]}}